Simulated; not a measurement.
{"formula": "Ba3Ga3NbSi2O14", "space_group": "P321", "property": "Bader charges", "method": {"name": "r²SCAN, with Bader's analysis of the density", "program": "our DFT code", "known_error": "In our tests on over 100 crystals, our DFT code's and VASP's mean charges of an element differed by 0.01 e in the median, and by about 0.3 e at most, in perchlorates, where our DFT code's match a calculation with all the electrons."}, "notes": ["Sites are numbered by element in the order of the structure's list, and are given only where an element's atoms differ by 0.05 e or more.", "A Bader charge is not an oxidation state: in a salt it's usually smaller, and in an alloy it also counts how the atoms share the space.", "Our own script averages the atoms' charges, and gives any maximum of the density on a bond between two like atoms of a non-metal or metalloid to those atoms.", "The remaining notes are on the crystal's structure and ground state.", "In a wide-gap oxide of Ti, V, Nb, Ta, Mo or W, the gap in r²SCAN is typically 0 to 15% below the measured edge of absorption, by our tests."], "structure": {"cell": {"a": 8.538, "c": 5.199}, "sites": [["Ba", "3e", 0.4304, 0, 0], ["Ga", "3f", 0.7438, 0, 0.5], ["Nb", "1a", 0, 0, 0], ["Si", "2d", "1/3", "2/3", 0.4805], ["O", "2d", "1/3", "2/3", 0.7872], ["O", "6g", 0.1096, 0.8925, 0.7736], ["O", "6g", 0.1758, 0.701, 0.3548]], "relaxed_in": "r²SCAN", "starting_structure": "a calculated one from the Materials Project"}, "values": {"mean_charges_e": {"Ba": 1.66, "Ga": 1.98, "Nb": 2.92, "Si": 3.3, "O": -1.46}, "charges_of_unlike_sites_e": {"O1": -1.63, "O2": -1.3, "O3": -1.56}, "mean_basin_volumes_Å3": {"Ba": 24.0, "Ga": 8.4, "Nb": 8.8, "Si": 2.9, "O": 15.4}}, "ground_state": {"method": "r²SCAN", "program": "our DFT code", "energy_above_hull_meV_per_atom": 0, "magnetic_order": "none"}, "run_times": {"this_property": ["Our DFT code, r²SCAN single point with Bader charges (23 atoms, 144 k-points): 30 s on 4 vCPUs (AMD EPYC)."]}}